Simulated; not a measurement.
{"formula": "Pd3AuSn2", "space_group": "P-3m1", "property": "electric field gradients and quadrupole couplings", "method": {"name": "r²SCAN", "program": "our DFT code", "known_error": "These runs use's own PAW data, which differ from the ground state's."}, "notes": ["The gradients are for atoms at rest. Vzz is the tensor's principal value of largest size. A coupling is the size of eQVzz/h, for the isotope's tabulated quadrupole moment Q (Stone, IAEA, INDC(NDS)-0833, 2021). A site's number counts its element's sites in the structure's order.", "Spin–orbit coupling is left out, which can move the gradients at and beside Au and Sn. In our tests it moved some heavy elements' by next to nothing, and Bi's in Bi₂Se₃ by over half."], "caution": "Some of these results are doubtful; see the notes after them.", "structure": {"cell": {"a": 4.575, "c": 5.736}, "sites": [["Pd", "1a", 0, 0, 0], ["Pd", "2d", "1/3", "2/3", 0.2827], ["Au", "1b", 0, 0, 0.5], ["Sn", "2d", "1/3", "2/3", 0.7873]], "relaxed_in": "r²SCAN", "starting_structure": "a calculated one from the Materials Project"}, "values": {"sites": {"Pd1": {"Vzz_1e21_V_per_m2": -4.89, "asymmetry": 0.0, "isotope": "105Pd", "quadrupole_coupling_size_MHz": 78.1, "highest_NQR_line_MHz": 23.4}, "Pd2": {"Vzz_1e21_V_per_m2": 0.86, "asymmetry": 0.0, "isotope": "105Pd", "quadrupole_coupling_size_MHz": 13.7, "highest_NQR_line_MHz": 4.11}, "Au": {"Vzz_1e21_V_per_m2": -7.97, "asymmetry": 0.0, "Vzz_axis": "along c (towards a neighbouring Pd)", "isotope": "197Au", "quadrupole_coupling_size_MHz": 105, "highest_NQR_line_MHz": 52.7}, "Sn": {"Vzz_1e21_V_per_m2": 9.07, "asymmetry": 0.0}}}, "ground_state": {"method": "r²SCAN", "program": "our DFT code", "energy_above_hull_meV_per_atom": 46, "magnetic_order": "none"}, "notes_on_the_results": {"notes": ["By Löwdin's projections in our DFT code, Au's d orbitals hold 9.71 electrons, and dxy + dx²−y² − (dxz + dyz)/2 − dz² is 0.00, with z along the axis of Vzz. These counts move charge from anions to cations, so they compare only between sites with like neighbours, and to about 0.03 electron. A positive imbalance makes Vzz more positive, but uneven p orbitals, which aren't counted, often outweigh it.", "The gradient at Pd1 and Pd2 is what is left of large parts that cancel. In our repeats of gradients over 0.3 × 10²¹ V/m² that passed our other checks, our DFT code's and VASP's sizes differed by over a quarter at 3 of 36 sites of Pd.", "The gradient at Au is less sure than the known error says. Those of linear gold(I) were 11 to 38% too small, and those of square-planar gold(III) up to 1.9 mm/s off, most of all where the measured one is near zero.", "At Pd1, Pd2 and Sn, a coarser mesh of k-points may change the gradient by up to a quarter, or by 0.04 × 10²¹ V/m² where it is small."]}, "run_times": {"this_property": ["Our DFT code, r²SCAN single point with electric field gradients (6 atoms, 3,888 k-points): 59 s on 4 vCPUs (Intel Xeon).", "Our DFT code, r²SCAN single point with electric field gradients on a coarser k-mesh as a check (6 atoms, 2,112 k-points): 75 s on 4 vCPUs (Intel Xeon).", "Our DFT code, r²SCAN single point (6 atoms, 972 k-points): 36 s on 4 vCPUs (AMD EPYC).", "Together these used 11 vCPU-minutes."]}}